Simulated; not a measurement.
{"formula": "C10H8Cl2N2OSV", "space_group": "P-1", "property": "effective masses", "method": {"name": "r²SCAN+rVV10 without spin–orbit coupling or phonons, as the bare bands' conductivity masses, averaged over each edge's carriers at 300 K", "program": "The DFT code and BoltzTraP2 26.3.1"}, "notes": ["A carrier's mass is the harmonic mean over directions.", "The distance to the next band is the least at one k-point, among the states within 0.1 eV of the edge.", "The moments are held in their order, which a real crystal may have lost at 300 K. Another order, even of nearly the same energy, can halve or double a heavy mass.", "Values are capped at 50 mₑ. A heavier mass is only rough, and the interpolation's noise can make it far too light.", "Coordinates of k are in the reciprocal axes of the conventional cell.", "The remaining notes are on the crystal's structure and ground state.", "Without a U, the gap in r²SCAN+rVV10 of a compound with moments on an open d shell can be several times too narrow.", "r²SCAN+rVV10 can choose the wrong magnetic order, or give one to a crystal that really has none."], "caution": "Some of these results are doubtful; see the notes after them.", "values": {"electron_mass_mₑ": 9.3, "electron_masses_by_direction_mₑ": {"along [1−10]": 3.7, "at 5° from c": 20, "at 20° from [110]": "over 50"}, "electron_density_of_states_mass_mₑ": 7.8, "effective_density_of_conduction_states_at_300_K_per_cm3": 5.5e+20, "conduction_bottom_at": "zone-boundary point k = (0, 0, 0.5)", "distance_to_the_next_conduction_band_of_its_spin_eV": 0.21, "hole_mass_mₑ": "over 50", "hole_masses_by_direction_mₑ": {"at 2° from a": "over 50", "at 27° from the normal to the ac plane": "over 50", "at 16° from the normal to the ab plane": "over 50"}, "hole_density_of_states_mass_mₑ": 20, "effective_density_of_valence_states_at_300_K_per_cm3": 2.3e+21, "valence_top_at": "zone-boundary point k = (0, 0.5, 0.5)", "distance_to_the_next_valence_band_of_its_spin_eV": 1.18}, "structure": {"cell": {"a": 7.289, "b": 7.73, "c": 12.504, "alpha": 75.14, "beta": 78.17, "gamma": 63.14}, "sites": [["N", "2i", 0.1615, 0.4205, 0.1906], ["N", "2i", 0.3279, 0.3676, 0.3824], ["H", "2i", 0.0572, 0.2167, 0.1829], ["H", "2i", 0.0671, 0.0869, 0.8907], ["H", "2i", 0.1693, 0.6693, 0.6138], ["H", "2i", 0.2003, 0.8284, 0.4138], ["H", "2i", 0.2619, 0.5304, 0.9027], ["H", "2i", 0.2352, 0.3092, 0.6595], ["H", "2i", 0.3231, 0.1746, 0.9421], ["H", "2i", 0.3354, 0.128, 0.5054], ["V", "2i", 0.4395, 0.2097, 0.252], ["C", "2i", 0.0225, 0.3724, 0.1649], ["C", "2i", 0.0434, 0.239, 0.8776], ["C", "2i", 0.1275, 0.6107, 0.1715], ["C", "2i", 0.1543, 0.4857, 0.8822], ["C", "2i", 0.1867, 0.289, 0.9047], ["C", "2i", 0.2112, 0.584, 0.549], ["C", "2i", 0.2294, 0.6741, 0.4383], ["C", "2i", 0.2477, 0.3861, 0.5747], ["C", "2i", 0.2862, 0.5606, 0.3572], ["C", "2i", 0.3057, 0.2824, 0.4892], ["O", "2i", 0.3792, 0.0298, 0.2969], ["S", "2i", 0.3124, 0.664, 0.2136], ["Cl", "2i", 0.2333, 0.9099, 0.6913], ["Cl", "2i", 0.4273, 0.7765, 0.9325]], "relaxed_in": "r²SCAN+rVV10", "starting_structure": "a measured one from the Crystallography Open Database"}, "ground_state": {"method": "r²SCAN+rVV10", "program": "dft", "energy_above_hull_meV_per_atom": 263, "magnetic_order": "antiferromagnetic", "kind_of_order_is_decided_in_this_method": false}, "notes_on_the_results": {"notes": ["Electrons, whose edge lies at the zone-boundary point k = (0, 0, 0.5): 3.74 mₑ along [1−10], 19.9 at 5° from c and 170 at 20° from [110], with a harmonic mean of 9.28. Their density-of-states mass, with all bands and valleys, is 7.79 mₑ. At the edge's own wavevector, the next band of its spin lies 0.30 eV higher. Among the states within 0.1 eV of the edge, that vertical distance falls to about 0.21 eV.", "The valence band comes within 0.02 eV of its top at the zone-boundary point k = (0, 0, 0.5) too.", "Holes, whose edge lies at the zone-boundary point k = (0, 0.5, 0.5): 110 mₑ at 2° from a, 1700 at 27° from the normal to the ac plane and 2700 at 16° from the normal to the ab plane, with a harmonic mean of 300. Their band comes within 0.02 eV of that edge at the zone-boundary point k = (0, 0, 0.5), where the gap counts as direct. Their density-of-states mass, with all bands and valleys, is 20.1 mₑ. At the edge's own wavevector, the next band of its spin lies 1.20 eV lower. Among the states within 0.1 eV of the edge, that vertical distance falls to about 1.18 eV.", "The gap of these bands, 1.80 eV, is well under HSE06's, 3.44, but HSE06 can overstate the gaps of such compounds, so either may be the nearer.", "The remaining notes are on the crystal's structure and ground state.", "The magnetic order is undecided, since the lowest states are too close to rank with confidence.", "The gap depends on the order: in r²SCAN+rVV10 and on the same k-points, another state, with a net moment of 1.0 μB per formula unit, has a gap that is 0.13 eV narrower."], "on_the_method": {"known_error": "We have no test on magnets or on crystals of molecules or on bands as narrow as its electrons' and holes', whose masses depend strongly on the functional, and whose real carriers often hop as small polarons."}}, "run_times": {"this_property": ["r²SCAN+rVV10 single point with band energies, 5 runs (50 atoms, 75 k-points, spin-polarised): from 1.9 min (bands at 1 k-point) to 7.2 min (bands at 320 k-points) on 16 vCPUs, summing to 22 min.", "BoltzTraP2, band interpolation and Boltzmann transport (50 atoms, 8 bands, 227 irreducible k-points): 4 s on 4 vCPUs (AMD EPYC).", "Together these used 5.8 vCPU-hours."]}}